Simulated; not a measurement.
{"formula": "C14H18N4", "space_group": "Pc", "property": "band gap under pressure", "method": {"name": "r²SCAN+rVV10, from cells of slightly less and more volume with the shape and atoms relaxed, at 0 K", "program": "dft", "known_error": "In our tests of r²SCAN on nine mostly stiff crystals without moments, the gap's dE/d ln V was on average 1.0 eV from the measured one and its dE/dP 7 meV per GPa, though a soft crystal's error per GPa can be many times that."}, "notes": ["Its molecules, chains or layers are only weakly bound to one another, so the modulus, and any slope per GPa, is rough.", "The remaining notes are on the crystal's structure and ground state.", "In a crystal of molecules, the gap in r²SCAN+rVV10 was typically 35 to 45% narrower than by G₀W₀ in our tests."], "caution": "Some of these results are doubtful; see the notes after them.", "values": {"gap_slope_with_pressure_meV_per_GPa": -88.2, "gap_slope_with_log_volume_eV": 0.93, "least_direct_gap_slope_with_log_volume_eV": 0.8, "hydrostatic_bulk_modulus_GPa": 10.5}, "structure": {"cell": {"a": 7.336, "b": 6.477, "c": 13.686, "beta": 110.19}, "sites": [["C", "2a", 0, 0.0209, 0], ["C", "2a", 0.0529, 0.2519, 0.6478], ["C", "2a", 0.0689, 0.0608, 0.6042], ["C", "2a", 0.0687, 0.2215, 0.0081], ["C", "2a", 0.143, 0.2807, 0.7541], ["C", "2a", 0.1775, 0.0987, 0.17], ["C", "2a", 0.2501, 0.1212, 0.8177], ["C", "2a", 0.2683, 0.0704, 0.2768], ["C", "2a", 0.4302, 0.3474, 0.5226], ["C", "2a", 0.5902, 0.3371, 0.7085], ["C", "2a", 0.6275, 0.369, 0.112], ["C", "2a", 0.6466, 0.465, 0.8069], ["C", "2a", 0.6978, 0.2388, 0.2102], ["C", "2a", 0.8962, 0.0791, 0.4028], ["H", "2a", 0.0509, 0.3351, 0.9477], ["H", "2a", 0.128, 0.4285, 0.788], ["H", "2a", 0.2724, 0.3887, 0.1282], ["H", "2a", 0.3185, 0.1464, 0.9007], ["H", "2a", 0.3509, 0.1929, 0.3263], ["H", "2a", 0.3289, 0.2278, 0.5276], ["H", "2a", 0.3552, 0.4486, 0.4571], ["H", "2a", 0.489, 0.2164, 0.7123], ["H", "2a", 0.5138, 0.4737, 0.3167], ["H", "2a", 0.5536, 0.275, 0.5071], ["H", "2a", 0.5524, 0.2683, 0.0462], ["H", "2a", 0.5795, 0.1412, 0.2168], ["H", "2a", 0.7202, 0.2637, 0.7007], ["H", "2a", 0.7208, 0.3709, 0.8753], ["H", "2a", 0.7531, 0.4356, 0.0968], ["H", "2a", 0.8119, 0.1368, 0.2037], ["H", "2a", 0.8659, -0.0178, 0.3338], ["H", "2a", 0.9726, 0.3749, 0.598], ["N", "2a", 0.1725, 0.2693, 0.1094], ["N", "2a", 0.4941, 0.468, 0.6184], ["N", "2a", 0.7766, 0.3676, 0.3025], ["N", "2a", 0.8542, 0.2734, 0.3979]], "relaxed_in": "r²SCAN+rVV10", "starting_structure": "a measured one from the Crystallography Open Database"}, "ground_state": {"method": "r²SCAN+rVV10", "program": "dft", "energy_above_hull_meV_per_atom": 186, "band_gap_eV": 2.85, "magnetic_order": "none"}, "notes_on_the_results": {"notes": ["With 2% less and more volume (steps of 0.02 in ln V), and the shape and atoms relaxed, the pressure changes by +0.23 and −0.19 GPa, which is a bulk modulus of 10.5 GPa. Each 1% of volume changes a by 0.48%, b by 0.23% and c by 0.48%, and the angles too.", "The r²SCAN+rVV10 gap changes by −19 meV when squeezed and by +18 meV when stretched, so dE/d ln V is 0.93 eV and dE/dP is −88.2 meV per GPa.", "The least direct gap changes by −16 meV when squeezed and by +16 meV when stretched, so its dE/d ln V is 0.80 eV and its dE/dP is −75.9 meV per GPa.", "Its elastic constants didn't settle whether the structure is mechanically stable, and these results are for it with its symmetry kept.", "A slope of under 1 eV in the volume is within the method's error, so even its sign is unsure.", "The remaining notes are on the crystal's structure and ground state.", "Its volume ends 6% smaller than in the measured structure from which it began. The calculation leaves out thermal and zero-point expansion."]}, "run_times": {"this_property": ["r²SCAN+rVV10 relaxation in a fixed cell, 9 runs (72 atoms, 60 k-points): from 27 s (1 step) to 3.2 min (10 steps) on 16 vCPUs (Intel Xeon), summing to 16 min.", "r²SCAN+rVV10 single point with band energies, 3 runs (72 atoms, 18 k-points, bands at 41 k-points): 30 to 43 s each on 16 vCPUs, summing to 1.9 min.", "Together these used 4.8 vCPU-hours."]}}